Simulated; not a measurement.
{"formula": "Tl4HgBr6", "space_group": "P4/mnc", "property": "refractive index and optical absorption", "method": {"name": "r²SCAN+rVV10 by independent particles, moved to HSE06's gap, without excitons, local fields, phonons or spin–orbit coupling", "program": "dft", "known_error": "In our tests on 54 crystals with direct gaps over 1.2 eV, it missed the refractive index measured below the gap by 3% on average, while Abbe numbers were about a quarter too high, and absorption near the edge was often only half the measured."}, "notes": ["If p, d or f levels of Tl and Hg form a band edge, spin–orbit coupling mixes them, which can brighten a weak or forbidden transition, though not one that parity forbids.", "The onsets share the error of HSE06's gap. In our tests on 150 semiconductors to which it gave 1 to 4 eV, HSE06 missed the measured gap by 0.3 eV on average, and was up to about 1 eV too narrow in ionic ones.", "In our tests on five halides of Tl or Pb, HSE06's gap with the coupling was 0.4 to 1.0 eV narrower than the measured one.", "The remaining notes are on the crystal's structure and ground state.", "Without spin–orbit coupling, the gap in r²SCAN+rVV10 of a halide of Tl or Pb is typically about 10% too narrow."], "structure": {"cell": {"a": 8.805, "c": 8.795}, "sites": [["Tl", "8g", 0.1457, 0.6457, 0.25], ["Hg", "2a", 0, 0, 0], ["Br", "4e", 0, 0, 0.2899], ["Br", "8h", 0.1443, 0.3199, 0]], "relaxed_in": "r²SCAN+rVV10", "starting_structure": "a measured one from the Crystallography Open Database"}, "values": {"refractive_index_at_long_wavelengths": 2.29, "electronic_permittivity": 5.23, "refractive_index_at_589_nm": 2.41, "refractive_index_at_589_nm_by_polarisation": {"across c": 2.38, "along c": 2.47}, "birefringence_at_long_wavelengths": 0.07, "birefringence_at_589_nm": 0.083, "abbe_number": null, "onset_of_direct_absorption_at_1_per_μm_eV": 3.03, "onset_above_band_gap_eV": 0.51, "onset_of_direct_absorption_at_10_per_μm_eV": 3.85, "direct_absorption_at_589_nm_per_μm": 0, "efficiency_of_an_ideal_solar_cell_0.5_μm_thick_by_direct_absorption_percent": 4.1}, "ground_state": {"method": "r²SCAN+rVV10", "program": "dft", "energy_above_hull_meV_per_atom": 0, "magnetic_order": "none"}, "notes_on_the_results": {"notes": ["Every transition is moved up by 0.59 eV, which makes the least direct gap 2.52 eV, as in HSE06. That is also its band gap.", "The transition across r²SCAN+rVV10's least direct gap, at Γ, is forbidden or nearly so: its Kane energy 2|p|²/m is under 0.01 eV. The first transition at that point whose mean Kane energy is 1 eV or more lies 1.25 eV higher.", "Direct absorption that is under 1 per μm, but can still matter in a thick piece, begins at the least direct gap of 2.52 eV.", "The polarisations' onsets lie close together: their spread, from where one reaches 1 per μm to where all do, is 0.02 eV.", "Up to 10 eV, the mean ε₂, smoothed, has peaks of 7.8 at 4.9 eV and 10 at 5.5 eV.", "The mean index rises by 0.1068 from 656 to 486 nm, for an Abbe number of 13.2, which doesn't count, since the crystal absorbs at or near those wavelengths.", "Sunlight (AM1.5G) offers 5.9 mA/cm² above the band gap of 2.52 eV, of which a film 500 nm thick on a mirror, with no reflection at its front, absorbs 2.0. With only the radiative loss of a perfect absorber with that gap, a film's efficiency would be 4.1%."]}, "run_times": {"this_property": ["HSE06 single point with band energies (22 atoms, 3×3×3 k-mesh, bands at 4 k-points): 43 s on 32 vCPUs (AMD EPYC).", "r²SCAN+rVV10 single point with independent-particle optics, 2 runs (22 atoms, 36 k-points): 55 s (1 k-point for the optics, 42 empty bands) and 15 min (119 empty bands) on 4 vCPUs (AMD EPYC).", "Together these used 87 vCPU-minutes."]}}